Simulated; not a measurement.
{"formula": "LaRh2Zn2B", "space_group": "P4/mmm", "property": "barrier to an atom's migration", "of": {"atom": "Rh", "mechanism": "interstitial", "path": "the easiest that leads in all three directions"}, "method": {"name": "r²SCAN in a supercell, on paths from nudged elastic bands in the learned potential PET-MAD", "program": "The DFT code, with UPET 0.3.1 and ASE 3.30 for the paths", "known_error": ""}, "notes": ["The barrier is the least energy, above the lowest form of one isolated interstitial, at which the hops that were found join into one network in three directions. The energy to make the interstitial, its binding to other defects, and zero-point motion are left out.", "The supercell has 48 atoms and repeats every 10.1 Å, with the crystal's lattice held. The interstitial is neutral, since the crystal is a metal.", "The potential's own figures and the hops' lengths come from structures that the learned potential PET-MAD relaxed and DFT didn't. The potential was trained on r²SCAN.", "The search follows a limited number of forms and hops, and can miss a lower path.", "Fixed settings of the search for hops, unless a run says otherwise: BFGS relaxes the defect's forms to 0.015 eV/Å or for 150 steps, whichever comes first. Each hop is first relaxed halfway along, in up to 5 of the roomiest ways past the atoms in between. Only hops that may bear on a barrier, and a few more, get a band, by one of those ways. Another way gets one only if its middle lies below that band's top, so a lower way can be missed. A band starts with 5 to 9 images between its ends, and has springs of 1 eV/Å² and the improved tangent. FIRE moves it to 0.3 eV/Å or for 25 steps, and then, with its top image climbing and looser limits for the others, to 0.04 eV/Å or for 80 steps. A band that passes a resting place is split there. A top image that hasn't settled is then moved on its own, by BFGS. A hop is given up if its ends relax to other places, if over 0.12 eV/Å is left on its top image, or if an atom jumps over 2.2 Å between images. In a larger cell BFGS relaxes each form and saddle to 0.01 eV/Å or for 110 steps, with a saddle kept from moving along its unstable mode, or along its band if none is found. It counts as lost there if its fastest atom's distance to one of its 4 nearest neighbours changes by over 0.3 Å. Any band still running 120 minutes into the search is stopped, and so is any relaxation at 180 minutes.", "Fixed settings of the denser bands in PET-MAD: up to 12 hops that still have no saddle, and may decide the easiest path or the barrier that was asked for, get such bands from two starts, and keep the lower. Those have 7 to 35 images between their ends, whatever number the run has set, and springs of 5 eV/Å². FIRE moves them whole for up to 250 steps, and only then do their top images climb, by BFGS. They are given up 220 minutes into the search, and in this potential the search's other two limits on time are 180 minutes longer than usual.", "Fixed settings of DFT's correction of a hop: it takes up to 10 quasi-Newton steps, which start from the potential's force constants and move no atom over 0.2 Å. They end once the next is predicted to change the energy by under 0.02 eV, or 0.06 after the last that is allowed, and that change is added. A saddle whose first forces reach 0.15 eV/Å (rms) is also tested by a step off it, if any step is left."], "caution": "Some of these results are doubtful; see the notes after them.", "values": {"barrier_in_all_three_directions_eV": 1.84, "hops_calculated_in_DFT": [{"between": "two like interstitial sites", "length_Å": 2.81, "direction": "along ⟨110⟩", "saddle_above_the_lowest_form_eV": 0.93}, {"between": "two like interstitial sites", "atoms_move_by_Å": [4.12, 4.09], "saddle_above_the_lowest_form_eV": 1.84}, {"between": "two like interstitial sites", "atoms_move_by_Å": [4.09, 2.84], "saddle_above_the_lowest_form_eV": 1.84}, {"between": "two like interstitial sites", "atoms_move_by_Å": [4.09, 4.03], "saddle_above_the_lowest_form_eV": 1.84}, {"between": "two like interstitial sites", "atoms_move_by_Å": [2.91, 2.84], "saddle_above_the_lowest_form_eV": 1.84}, {"between": "two like interstitial sites", "atoms_move_by_Å": [4.09, 4.03], "saddle_above_the_lowest_form_eV": 1.84}], "neighbours_of_the_atom_that_moves_farthest": {"at_the_limiting_saddle": "2 B at 2.22 Å, 2 Zn at 2.40 Å and 1 Rh at 2.43 Å", "nearest_other_atom_there": "La at 2.78 Å", "nearest_B_there_had_they_not_moved": "2.40 Å", "nearest_B_when_it_is_on_its_lattice_site": "2 at 2.07 Å"}, "by_the_learned_potential_alone": {"barrier_in_all_three_directions_without_size_correction_eV": 0.98, "energies_along_the_limiting_hop_without_size_correction_eV": [0.0, 0.15, 0.57, 0.27, 0.06, 0.57, 1.0, 0.54, 0.05, 0.26, 0.55, 0.13, 0.0], "limiting_hop_bows_by_Å": 1.5}}, "structure": {"cell": {"a": 4.133, "c": 5.755}, "sites": [["La", "1a", 0, 0, 0], ["Rh", "2e", 0, 0.5, 0.5], ["Zn", "2h", 0.5, 0.5, 0.2267], ["B", "1b", 0, 0, 0.5]], "relaxed_in": "r²SCAN", "starting_structure": "a calculated one from the Alexandria database"}, "ground_state": {"method": "r²SCAN", "program": "dft", "energy_above_hull_meV_per_atom": 50, "magnetic_order": "none"}, "notes_on_the_results": {"notes": ["As the potential relaxes it in this supercell, without DFT, the interstitial is at (0.00, 0.50, 0.00), with 4 Zn at 2.47 to 2.53 Å and 2 La at 2.48 Å.", "The path passes a resting place that DFT didn't calculate, and that the potential, on a structure that it alone relaxed, puts within 0.05 eV of the lowest form. If DFT had it lower than that form, the barrier would be higher by the difference.", "The barrier isn't corrected for the strain between the defect and its periodic copies, which is often worth 0.1 eV. The potential's correction, from a cell of 288 atoms (16.5 Å), wasn't applied, since the potential misses r²SCAN's energy for a form or saddle here by over 0.2 eV. The potential's own barrier is about the same in both cells, at 0.98 and 0.96 eV.", "In the potential, and before any correction for the cell's size, the limiting hop has a resting place on the way, 0.95 eV below the saddle.", "On the potential's interstitial and saddle, r²SCAN found forces of 0.11 eV/Å (rms). Relaxing them in r²SCAN moved atoms by up to 0.09 Å. That took 1 step for the interstitial and 1 step for the saddle.", "The easiest path, which crosses the crystal in the ab plane, takes 0.93 eV, by a calculation that rests partly on structures which only the potential relaxed.", "In the supercell the potential has 0.54 eV for the saddle that limits its own easiest path, and on the same structures, with no atom moved, a second potential, PET-OMat, has 0.95 eV."]}, "run_times": {"this_property": ["The learned potential PET-MAD, relaxations and nudged elastic bands for an interstitial's hops, then single points of the smaller cell in PET-OMat (49 atoms, at least 7 paths, minima and saddles relaxed again with 289 atoms): 48 min on 16 vCPUs (Intel Xeon).", "The learned potential PET-MAD, finite-difference Hessian to precondition DFT's steps, 7 runs (49 atoms): 30 to 38 s each on 4 vCPUs (Intel Xeon), summing to 3.7 min.", "r²SCAN single point, 14 runs (49 atoms, 4×4×4 k-mesh): 31 to 70 s each on 16 vCPUs, summing to 11 min.", "Together these used 16 vCPU-hours."]}}